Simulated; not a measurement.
{"formula": "Ca3Cr2O7", "space_group": "I4/mmm", "property": "relaxed structure and formation energy", "method": {"name": "r²SCAN+U (U = 1 eV on Cr)", "program": "dft", "known_error": "On oxides and halides with a U in our tests, it missed measured formation enthalpies by 0.03 eV per atom and volumes by 1% on average. Its competing phases and elements may have used any of our builds. Put on one zero, their energies agreed within 0.13 meV per atom in nine of ten, but about one magnetic run in fifty ended in another state."}, "notes": ["A learned potential took the relaxation's first steps, and DFT finished it. No distortion of lower symmetry was looked for, except any that an order of spins or orbitals brings, so the crystal may be unstable against one.", "The hull is built from a list of measured and predicted phases of these elements, in the same method. Most of those were relaxed by a learned potential and then loosely by DFT, which in a few left the potential's cell as it was.", "The energies of the metals with a U, and of O₂, F₂ and Cl₂, each have a shift that is fitted to measured formation enthalpies.", "A label such as Ca1 counts that element's sites, in the structure's order.", "The formation energy is relative to fcc Ca, Cr's fitted energy and O₂'s fitted energy.", "Its gap is called direct or indirect in the zone of the magnetic cell, which is twice as large as the crystal's primitive cell and folds its bands.", "r²SCAN+U can choose the wrong magnetic order, or give one to a crystal that really has none."], "caution": "Some of these results are doubtful; see the notes after them.", "values": {"formation_energy_eV_per_atom": -2.73, "energy_above_hull_meV_per_atom": 56, "band_gap_eV": 0.54, "gap_is_direct": false, "least_direct_gap_eV": 0.6, "density_g_per_cm3": 4.13, "volume_Å3_per_atom": 11.26, "magnetic_order": "antiferromagnetic", "kind_of_order_is_decided_in_this_method": false, "net_moment_μB_per_formula_unit": 0.0, "dimensions_of_bonding": 3, "is_polar": false, "nearest_neighbours_Å": {"Cr–O": 1.86, "Ca–O": 2.28}, "neighbours": {"Ca1": "12 O (8 at 2.64 and 4 at 2.67 Å) [CaO₁₂ cuboctahedron]", "Ca2": "9 O (1 at 2.28, 4 at 2.48 and 4 at 2.69 Å)", "Cr": "6 O (1 at 1.86, 1 at 1.87 and 4 at 1.89 Å) [CrO₆ octahedron]", "O1": "2 Cr at 1.87 Å (180° apart) and 4 Ca at 2.67 Å", "O2": "1 Cr at 1.86 Å and 5 Ca (1 at 2.28 and 4 at 2.69 Å)", "O3": "2 Cr at 1.89 Å (178° apart) and 4 Ca (2 at 2.48 and 2 at 2.64 Å)"}, "shortest_distances_of_other_pairs_Å": {"Ca–Cr": 3.1, "Ca–Ca": 3.44, "Cr–Cr": 3.74}, "lowest_mixture_of_other_formulas": [{"formula": "CaCr2O4", "space_group": "Pnma", "share_of_atoms": 0.389, "formation_energy_eV_per_atom": -2.708, "structure_is_from": "the Materials Project"}, {"formula": "CaCrO4", "space_group": "I4_1/amd", "share_of_atoms": 0.333, "formation_energy_eV_per_atom": -2.456, "structure_is_from": "the Materials Project"}, {"formula": "CaO", "space_group": "Fm-3m", "share_of_atoms": 0.278, "formation_energy_eV_per_atom": -3.293, "structure_is_from": "the Materials Project"}], "energy_above_that_mixture_meV_per_atom": 56}, "structure": {"cell": {"a": 3.781, "c": 18.906}, "sites": [["Ca", "2a", 0, 0, 0], ["Ca", "4e", 0, 0, 0.1821], ["Cr", "4e", 0, 0, 0.401], ["O", "2b", 0, 0, 0.5], ["O", "4e", 0, 0, 0.3024], ["O", "8g", 0, 0.5, 0.0973]], "relaxed_in": "r²SCAN+U (U = 1 eV on Cr)", "before_relaxation": {"source": "a guess, made by putting other elements into a known structure and scaling its cell", "space_group": "I4/mmm", "cell": {"a": 3.791, "c": 19.391}, "sites": [["Ca", "2a", 0, 0, 0], ["Ca", "4e", 0, 0, 0.1837], ["Cr", "4e", 0, 0, 0.3999], ["O", "2b", 0, 0, 0.5], ["O", "4e", 0, 0, 0.3019], ["O", "8g", 0, 0.5, 0.0978]]}}, "notes_on_the_results": {"notes": ["Through its 12 O, Ca1 shares faces with 6 Ca and 8 Cr, and corners with 12 Ca. Through its 9 O, Ca2 shares faces with 5 Ca and 4 Cr, edges with 4 Ca, and corners with 8 Ca and 1 Cr. Through its 6 O, Cr shares faces with 8 Ca, and corners with 1 Ca and 5 Cr (Cr–O–Cr 178 to 180°).", "Another structure of this formula, one from Alexandria in space group Cmc2_1, lies 21 meV per atom below the crystal. That structure has a formation energy of −2.752 eV per atom and 11.3 Å³ per atom, and is listed with 24 atoms in its primitive cell. On its own mesh of k-points, that structure's gap is 0.8 eV in r²SCAN+U (a full calculation may find another magnetic order, and a gap that differs by about 1 eV).", "The relaxed crystal is itself among the listed phases, one built by analogy.", "The magnetic order is undecided, since a last start reached a state below the one that is given, and no other orders were tried there.", "Relaxed from bonds that are long and short in turn from ion to ion, which the starting structure's symmetry forbids, the crystal reaches a state with parallel spins that lies 61 meV per Cr below the state that is given, with a gap of about 0.5 eV. That shifts atoms by up to 0.36 Å, and the gain includes any tilts or other moves that come with it. So it would distort, and the values are the undistorted crystal's.", "Occupations of the d shells' natural orbitals, out of 1 for each spin, with U = 1 eV on Cr: Cr, majority 0.98, 0.94, 0.40 × 2, 0.36 and minority 0.33, 0.31, 0.23, 0.19 × 2.", "The electrons with a U may settle in several states, and this is the lowest that a search found in this cell. The orbitals with a U have less symmetry than the starting structure, and the atoms were free to follow.", "In our tests on oxides of tetravalent or pentavalent Cr, so narrow a gap in r²SCAN with a U was typically a quarter of HSE06's. So it may be several times too narrow, though the only one that we could set against measurement was too wide."]}, "run_times": {"relaxation_and_ground_state": ["The learned potential PET-OMat, first guess at the structure, which DFT may not use (12 atoms): 15 s on 4 vCPUs (Intel Xeon).", "r²SCAN+U single point, 3 runs (12 atoms, spin-polarised): from 14 s (72 k-points) to 36 s (243 k-points, light settings) on 4 vCPUs (AMD EPYC), summing to 76 s.", "r²SCAN+U search for the lowest filling of the orbitals, 4 runs (spin-polarised, light settings): from 13 s to 11 min (both of those: 24 atoms, 15 k-points) on 4 vCPUs (AMD EPYC), summing to 19 min.", "r²SCAN+U single point, 25 runs: from 9 s (12 atoms, 128 k-points, light settings) to 81 s (24 atoms, 36 k-points, spin-polarised) on 4 vCPUs (AMD EPYC), summing to 14 min.", "r²SCAN+U single point, 9 runs (24 atoms, spin-polarised): from 16 s (100 k-points, light settings) to 37 s (160 k-points) on 16 vCPUs, summing to 3.5 min.", "r²SCAN+U relaxation, 6 runs (spin-polarised): from 11 s (12 atoms, 128 k-points, 6 steps) to 80 s (24 atoms, 72 k-points, 13 steps) on 16 vCPUs (AMD EPYC), summing to 3.5 min.", "r²SCAN+U single point with band energies, 2 runs (24 atoms, 189 k-points, spin-polarised): 44 s (bands at 34 k-points) and 71 s (bands at 101 k-points) on 16 vCPUs (AMD EPYC).", "Together these used 4.7 vCPU-hours."]}}